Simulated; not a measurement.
{"formula": "LiPaU2S4", "space_group": "P2/m", "property": "band gap", "method": {"name": "HSE06, without phonons or spin–orbit coupling", "program": "dft", "known_error": "In our tests HSE06 left no gap in two magnets that are measured to have one of about 1 eV or more."}, "notes": ["The calculation keeps the crystal's symmetry, so it could miss a gap that needs orbitals or charges to order, or atoms to pair.", "The remaining notes are on the crystal's structure and ground state.", "Few compounds of Pa have been made, so a missing competing phase is likelier than usual.", "A partly filled 5f shell has several states in r²SCAN, and a calculation can end in one that is up to 0.1 eV per atom above the lowest, with another gap and another ranking of the magnetic orders. In our tests, r²SCAN's volumes for metals with moments on uranium, plutonium or americium ran from 6% too small to 15% too large.", "The ground state's moments on protactinium and uranium are the spins alone, without the orbital moments that spin–orbit coupling brings. The real moments on protactinium and uranium, and their order, may be quite different, and in many such metals they vanish.", "DFT can miss strong correlation in the 5f bands of protactinium and uranium, so the real states at the Fermi level may be quite different.", "r²SCAN can give a metal moments that are too large, or that the real one lacks, and can choose the wrong order."], "caution": "The crystal's structure or ground state is in some doubt; see the notes after the results.", "structure": {"cell": {"a": 6.843, "b": 3.908, "c": 6.689, "beta": 109.65}, "sites": [["Li", "1a", 0, 0, 0], ["Pa", "1e", 0.5, 0.5, 0], ["U", "1f", 0, 0.5, 0.5], ["U", "1g", 0.5, 0, 0.5], ["S", "2m", 0.2455, 0, 0.7601], ["S", "2n", 0.24, 0.5, 0.236]], "relaxed_in": "r²SCAN", "starting_structure": "a calculated one from the Alexandria database"}, "values": {"band_gap_eV": 0.0}, "ground_state": {"method": "r²SCAN", "program": "dft", "energy_above_hull_meV_per_atom": 38, "band_gap_eV": 0.0, "band_gap_with_spin_orbit_eV": 0.0, "magnetic_order": "antiferromagnetic", "kind_of_order_is_decided_in_this_method": false}, "notes_on_the_results": {"notes": ["The remaining notes are on the crystal's structure and ground state.", "The magnetic order is undecided, since the lowest states are too close to rank with confidence."]}, "run_times": {"this_property": ["HSE06 single point with band energies (32 atoms, 24 k-points, bands at 8 k-points, spin-polarised): 2.3 h on 32 vCPUs (Intel Xeon).", "PBEsol+U single point, with its SCF unconverged, 2 runs (32 atoms, 4 k-points, spin-polarised): 21 to 23 min each on 4 vCPUs (Intel Xeon).", "PBEsol+U single point (32 atoms, 4 k-points, spin-polarised): 14 min on 16 vCPUs (AMD EPYC).", "PBEsol+U single point, 2 runs (32 atoms, 4 k-points, spin-polarised): 77 to 84 s each on 4 vCPUs (Intel Xeon).", "PBEsol+U search for the lowest filling of the orbitals (32 atoms, 4 k-points, spin-polarised, light settings): 2.9 min on 16 vCPUs (AMD EPYC).", "HSE06 single point with band energies, with its SCF unconverged, 6 runs (32 atoms, 24 k-points, bands at 8 k-points, spin-polarised): 8.7 to 22 min each on 32 vCPUs, summing to 89 min.", "Together these used 128 vCPU-hours."]}}